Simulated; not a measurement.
{"formula": "Ni4B3", "space_group": "Pnma", "property": "relaxed structure and ground state", "method": {"name": "HSEsol", "program": "dft", "in_general": "The crystal is relaxed with density functional theory in a plane-wave PAW code, using HSEsol, a hybrid of PBEsol with a quarter of exact exchange at short range, with spin. DFT starts from a learned potential's guess (PET-MAD or PET-OMat) where that lies near the starting structure, and from the starting structure too where the guess goes far. A few collinear magnetic orders are tried wherever a moment survives, and the relaxation keeps the starting symmetry unless such an order lowers it. All this is at 0 K, for perfectly ordered crystals, without zero-point energy, spin–orbit coupling, a Hubbard U or long-range dispersion forces. Here r²SCAN relaxes each crystal first and searches its magnetic orders. HSEsol then relaxes it again on a coarser k-mesh, and its energy is corrected to the usual mesh by the change that r²SCAN shows between the two. In HSE06, where we tested it, that leaves an error of about 2 meV per atom in an insulator, and up to 20 in a metal. Where both functionals give a crystal no moments and a gap of over 0.15 eV, and r²SCAN shows that the coarser mesh displaces its structure, that is corrected in the same way.", "caveats": ["Elemental Ni's magnetic order and energy are in doubt, since its d orbitals have several states. In our tests in HSE06, a ferromagnet of lower symmetry lay 0.05 eV per atom below the cubic one that was compared.", "HSEsol keeps HSE06's screening length, which HSE06's authors chose partly by its agreement with 13 solids' measured band gaps."]}, "notes": ["HSEsol began from r²SCAN's result, and ran on a coarser k-mesh. Its energy is corrected to the usual mesh by the change that r²SCAN shows between the two, which in a metal leaves it uncertain by 5 to 20 meV per atom.", "Elemental Ni's magnetic order and energy are in doubt, since its d orbitals have several states. In our tests in HSE06, a ferromagnet of lower symmetry lay 0.05 eV per atom below the cubic one that was compared."], "structure": {"cell": {"a": 11.741, "b": 2.947, "c": 6.446}, "sites": [["Ni", "4c", 0.0494, 0.25, 0.2509], ["Ni", "4c", 0.123, 0.25, 0.6676], ["Ni", "4c", 0.2993, 0.25, 0.8801], ["Ni", "4c", 0.3527, 0.25, 0.4906], ["B", "4c", 0.0266, 0.25, 0.935], ["B", "4c", 0.2426, 0.25, 0.1835], ["B", "4c", 0.4594, 0.25, 0.9773]], "relaxed_in": "HSEsol", "starting_structure": "a measured one from the Crystallography Open Database", "before_relaxation": {"space_group": "Pnma", "cell": {"a": 11.954, "b": 2.982, "c": 6.568}, "sites": [["Ni", "4c", 0.0503, 0.25, 0.249], ["Ni", "4c", 0.1244, 0.25, 0.6675], ["Ni", "4c", 0.2998, 0.25, 0.8788], ["Ni", "4c", 0.3516, 0.25, 0.4912], ["B", "4c", 0.0315, 0.25, 0.9328], ["B", "4c", 0.2435, 0.25, 0.1792], ["B", "4c", 0.4644, 0.25, 0.9815]]}}, "values": {"volume_Å3_per_atom": 7.97, "density_g_per_cm3": 7.96, "formation_energy_eV_per_atom": -0.31, "band_gap_eV": 0.0, "magnetic_order": "none"}, "measured": ["Measured at an unlisted temperature: a = 11.954 Å, b = 2.982 Å and c = 6.568 Å (Acta Chemica Scandinavica, 1967; COD 1510943). The relaxed volume is 4.7% smaller. In the measured cell, the relaxed fractional coordinates put every atom within 0.07 Å of its measured place. One B atom's 2 nearest B in the measured crystal lie at a mean of 1.73 Å, and in the relaxed one the same atoms lie at a mean of 1.78 Å. Either the calculation or the measurement may be at fault, since published coordinates are often much less sure than the cell."], "notes_on_the_results": {"notes": ["Relaxed Ni₄B₃: space group Pnma, 28 atoms in the primitive cell, 7.97 Å³ per atom, 7.96 g/cm³", "Neighbours: Ni1 has 7 B at 2.05 to 2.31 Å and 6 Ni (2 at 2.45, 2 at 2.51 and 2 at 2.56 Å). Ni2 has 6 B at 2.06 to 2.16 Å and 7 Ni at 2.48 to 2.57 Å. Ni3 has 4 B (1 at 1.98, 2 at 2.00 and 1 at 2.07 Å) and 8 Ni at 2.42 to 2.59 Å. Ni4 has 6 B at 2.08 to 2.36 Å and 7 Ni at 2.42 to 2.59 Å. B1 and B3 have 2 B at 1.78 to 1.81 Å and 7 Ni at 1.98 to 2.15 Å. B2 has 9 Ni at 2.00 to 2.36 Å.", "Formation energy: −0.310 eV per atom, from ferromagnetic fcc Ni (space group Fm-3m) and α-rhombohedral B (space group R-3m).", "Magnetism: no moments. No lower state with moments came from a search in r²SCAN, or from a start with high spins in HSEsol.", "r²SCAN had relaxed the crystal to 8.21 Å³ per atom.", "Band gap (HSEsol): none, so it is a metal."]}, "run_times": {"this_calculation": ["The learned potential PET-OMat, first guess at the structure, which DFT may not use (28 atoms): 8 s on 4 vCPUs (Intel Xeon).", "r²SCAN single point, 14 runs: from 16 s (28 atoms, 72 k-points) to 2.1 min (56 atoms, 80 k-points, spin-polarised, light settings) on 4 vCPUs, summing to 12 min.", "r²SCAN single point (28 atoms, 432 k-points): 47 s on 16 vCPUs (Intel Xeon).", "r²SCAN relaxation (28 atoms, 168 k-points, 6 steps): 75 s on 4 vCPUs (Intel Xeon 6975P-C).", "HSEsol single point, 3 runs (28 atoms, 72 k-points): from 3.9 min (spin-polarised) to 4.2 min on 32 vCPUs (AMD EPYC), summing to 12 min.", "HSEsol relaxation (28 atoms, 72 k-points, 5 steps): 6.1 min on 32 vCPUs (AMD EPYC).", "Together these used 11 vCPU-hours."]}}